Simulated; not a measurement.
{"material": "amorphous Zr₆₉Al₁₈Ti₁₃ oxide", "family": "optical oxide films and glasses", "design": {"base": "Zr", "second": "Ti", "second_percent": 13, "third": "Al", "third_percent": 18, "fourth": null, "fourth_percent": 0}, "nominal_atomic_percent": {"Al": 6.19, "O": 65.64, "Ti": 4.47, "Zr": 23.71}, "method": "One cell of this glass, which learned potentials quenched from the melt and DFT then relaxed. One cell's values scatter about the glass's. Springs kept the hot anions from pairing. So fast a quench leaves more disorder than a real glass has, and the composition may really crystallise or unmix. VASP then calculated the cells in r²SCAN+rVV10 at one k-point, without spin. A cell counts as relaxed if no force is over 0.15 eV/Å. A learned potential proposes how the ions follow a strain or a field, and directions in which it slides are pinned. That can leave one cell's modulus a fifth too high. The moduli are Voigt's averages, an upper bound. Neighbours are counted within 1.32 times the cation's usual distance to its three nearest anions, and their means are over the cations. The mean bond length averages each kind of bond's median. The formation energy is from the elements' crystals and molecules, whose runs had their own cutoff and k-meshes, with no correction. The electrons' responses are plain r²SCAN's. The spectrum is of independent electrons on a finer mesh, with the empty bands raised by HSE06's shift. Tauc's line is fitted where α is 30,000 to 200,000 per cm, and no gap is given where it ends well below the cells' lowest transitions. The index is at 633 nm, from ε∞ in a finite field, with that spectrum's dispersion.", "check_against_measurements": {"summary": "Against measurements on dense films and bulk glasses of oxides and oxynitrides, this method's mean error, and its root-mean-square error in a change, were: density 1% low and 5% (45 cases); Young's modulus 18% low and 21% (29 cases); index 1% high and 3% (34 cases); dielectric constant κ 3% low and 37% (76 cases); Tauc gap 13% low and 23% (31 cases, and 1 with no value). Over amorphous materials of all sorts, they were 1% high and 2% for 50 bond lengths, and 1% high and 13% for 53 coordination numbers. No formation energy or thermal conductivity was compared.", "properties": {"density": {"bar": "met", "least_change_taken_as_resolved": "12%"}, "Young's modulus": {"bar": "missed, with an error in a change of 21% (23% among films), against a bar of 11% and 64% for predicting no change", "least_change_taken_as_resolved": "26%"}, "refractive index": {"bar": "missed, with an error in a change of 4.1% among films, against a bar of 3.5% and 19% for predicting no change", "least_change_taken_as_resolved": "7%"}, "dielectric constant κ": {"bar": "missed, with an error in a change of 37% (45% among films), against a bar of 15% and 90% for predicting no change", "least_change_taken_as_resolved": "57%"}, "Tauc gap": {"bar": "missed, with an error in a change of 23%, against a bar of 9% and 39% for predicting no change", "least_change_taken_as_resolved": "26%"}, "mean bond length": {"bar": "missed, with an error in a change of 2.7% among films, against a bar of 2% and 22% for predicting no change", "least_change_taken_as_resolved": "4%"}, "mean coordination number": {"bar": "missed, with an error in a change of 13% (15% among films), against a bar of 10% and 69% for predicting no change", "least_change_taken_as_resolved": "17%"}}}, "known_limit": "In the comparison with measurements, five of nine films with much La or Zr had a calculated κ of 1.6 to 1.8 times the measured one, though two of LaLuO₃ had a third too little. So a rise in κ that comes from adding either may not be real.", "atoms_in_the_cell": {"Al": 6, "O": 65, "Ti": 4, "Zr": 24}, "density_g_per_cm3": 4.918, "youngs_modulus_gpa": 134.566, "mean_coordination": 5.912, "mean_bond_length_angstrom": 2.065, "formation_energy_ev_per_atom": -3.532, "static_dielectric_constant": 22.972, "refractive_index": 2.137, "tauc_gap_ev": 4.097, "bulk_modulus_gpa": 121.076, "shear_modulus_gpa": 51.175, "electronic_dielectric_constant": 4.402, "hse06_gap_between_levels_at_gamma_ev": 4.077, "failures": [], "structure_from_the_learned_potential": {"cubic_cell_side_angstrom": 10.646, "positions_angstrom": {"Al": [[2.946, 9.026, 1.143], [5.14, 2.566, 4.703], [6.007, 3.046, 1.716], [0.537, 0.105, 0.861], [9.99, 3.248, 4.62], [1.352, 2.53, 9.704]], "O": [[8.15, 9.139, 3.517], [7.225, 2.478, 8.336], [8.531, 6.632, 4.353], [3.863, 9.297, 10.255], [5.692, 7.368, 6.82], [0.197, 6.447, 1.477], [6.938, 0.656, 3.054], [7.234, 9.865, 6.072], [5.266, 6.681, 10.496], [0.245, 8.303, 3.703], [5.962, 9.609, 1.324], [9.107, 6.039, 10.097], [2.149, 4.312, 7.201], [1.221, 9.121, 0.679], [2.824, 8.423, 5.147], [8.903, 4.928, 7.512], [2.47, 3.324, 3.123], [2.923, 3.346, 9.558], [10.041, 10.49, 5.362], [8.448, 7.606, 6.556], [8.744, 3.536, 10.417], [4.002, 1.043, 9.086], [7.674, 3.568, 2.149], [5.795, 6.689, 4.018], [9.155, 0.299, 8.036], [3.896, 3.386, 5.614], [4.618, 1.204, 6.581], [5.821, 4.214, 0.355], [3.501, 7.742, 2.097], [6.31, 9.756, 8.888], [7.144, 7.384, 9.121], [0.664, 3.386, 0.543], [10.454, 2.701, 8.692], [0.162, 4.833, 5.452], [10.43, 4.077, 2.98], [9.184, 2.239, 6.094], [9.252, 1.887, 3.544], [1.923, 1.519, 7.803], [7.64, 6.299, 1.95], [7.247, 0.832, 0.031], [0.674, 5.609, 9.111], [2.157, 0.13, 5.2], [8.512, 4.304, 4.9], [3.849, 6.36, 8.392], [0.427, 7.133, 6.406], [9.669, 8.602, 9.115], [2.267, 5.806, 3.599], [0.793, 0.958, 2.334], [6.287, 4.838, 5.753], [3.408, 6.008, 5.821], [6.737, 2.115, 5.303], [9.533, 0.812, 0.715], [1.753, 7.941, 8.989], [1.399, 0.813, 10.17], [4.331, 1.163, 4.008], [0.937, 9.879, 7.375], [5.202, 9.283, 4.206], [5.48, 3.688, 3.317], [0.966, 2.434, 5.074], [2.794, 5.471, 0.604], [5.078, 4.223, 8.037], [5.13, 1.569, 1.346], [3.833, 9.299, 7.575], [3.298, 10.443, 2.172], [9.154, 8.662, 1.077]], "Ti": [[4.95, 5.67, 6.75], [9.487, 6.002, 5.967], [5.115, 10.609, 2.728], [9.768, 4.582, 9.17]], "Zr": [[9.495, 7.465, 2.651], [7.901, 10.178, 1.575], [8.183, 0.64, 4.784], [7.517, 3.424, 6.648], [0.154, 7.502, 10.219], [2.387, 10.132, 8.766], [2.176, 4.326, 5.047], [5.173, 8.005, 8.887], [3.647, 2.646, 7.638], [0.874, 8.99, 5.431], [8.107, 8.992, 8.026], [5.299, 0.305, 10.295], [7.066, 8.126, 5.017], [9.565, 2.81, 1.705], [1.908, 6.318, 7.632], [7.152, 5.921, 0.08], [2.204, 1.38, 3.557], [7.093, 5.046, 3.634], [4.061, 10.174, 5.745], [3.779, 7.202, 3.895], [8.611, 1.635, 9.403], [4.155, 4.923, 9.994], [1.494, 4.849, 1.904], [0.167, 1.124, 6.84]]}}, "structure_relaxed_by_dft": {"cubic_cell_side_angstrom": 10.655, "positions_angstrom": {"Al": [[2.969, 9.028, 1.144], [5.139, 2.565, 4.699], [5.994, 3.083, 1.71], [0.544, 0.103, 0.879], [9.995, 3.265, 4.622], [1.352, 2.538, 9.712]], "O": [[8.163, 9.109, 3.509], [7.238, 2.465, 8.345], [8.532, 6.618, 4.363], [3.877, 9.299, 10.263], [5.696, 7.39, 6.797], [0.202, 6.467, 1.482], [6.964, 0.627, 3.072], [7.232, 9.878, 6.055], [5.235, 6.713, 10.487], [0.247, 8.274, 3.737], [5.989, 9.61, 1.336], [9.1, 6.045, 10.123], [2.156, 4.344, 7.207], [1.249, 9.139, 0.667], [2.829, 8.426, 5.165], [8.908, 4.925, 7.518], [2.439, 3.321, 3.119], [2.924, 3.354, 9.558], [10.055, 10.5, 5.364], [8.467, 7.619, 6.558], [8.755, 3.522, 10.43], [4.001, 1.035, 9.102], [7.661, 3.574, 2.159], [5.803, 6.694, 4.013], [9.159, 0.306, 8.023], [3.865, 3.334, 5.612], [4.638, 1.186, 6.598], [5.817, 4.27, 0.371], [3.498, 7.73, 2.092], [6.286, 9.771, 8.847], [7.137, 7.409, 9.115], [0.658, 3.381, 0.549], [10.473, 2.719, 8.693], [0.158, 4.85, 5.439], [10.421, 4.103, 2.981], [9.186, 2.255, 6.105], [9.257, 1.905, 3.55], [1.922, 1.536, 7.82], [7.651, 6.317, 1.958], [7.3, 0.726, 10.625], [0.648, 5.635, 9.117], [2.171, 0.139, 5.231], [8.509, 4.304, 4.92], [3.851, 6.372, 8.372], [0.429, 7.138, 6.422], [9.668, 8.614, 9.121], [2.275, 5.803, 3.597], [0.818, 0.867, 2.391], [6.266, 4.822, 5.74], [3.432, 6.001, 5.793], [6.734, 2.125, 5.306], [9.56, 0.834, 0.751], [1.754, 7.951, 9.013], [1.383, 0.821, 10.185], [4.358, 1.147, 4.003], [0.934, 9.893, 7.386], [5.216, 9.268, 4.208], [5.465, 3.689, 3.321], [0.949, 2.436, 5.086], [2.765, 5.484, 0.566], [5.084, 4.226, 8.029], [5.198, 1.578, 1.312], [3.8, 9.297, 7.585], [3.353, 10.446, 2.155], [9.212, 8.681, 1.08]], "Ti": [[4.953, 5.684, 6.745], [9.49, 6.015, 5.978], [5.155, 10.588, 2.748], [9.766, 4.599, 9.186]], "Zr": [[9.5, 7.468, 2.669], [7.94, 10.186, 1.582], [8.198, 0.657, 4.813], [7.511, 3.432, 6.663], [0.139, 7.523, 10.245], [2.364, 10.13, 8.801], [2.168, 4.332, 5.056], [5.156, 8.026, 8.873], [3.652, 2.631, 7.651], [0.877, 9.003, 5.45], [8.109, 9.023, 8.022], [5.311, 0.292, 10.305], [7.069, 8.125, 5.007], [9.552, 2.828, 1.715], [1.896, 6.34, 7.656], [7.137, 5.985, 0.084], [2.226, 1.373, 3.573], [7.095, 5.05, 3.645], [4.089, 10.169, 5.772], [3.783, 7.206, 3.899], [8.636, 1.635, 9.413], [4.153, 4.943, 9.991], [1.49, 4.862, 1.902], [0.181, 1.138, 6.832]]}}, "run_times": ["melt and quench on the learned potential PET-MAD-S 1.6 (with VASP's single points, to correct its pressure), 6 runs (99 to 102 atoms): 4,837 to 8,271 s each on 4 vCPUs (AMD EPYC, Intel Xeon).", "r²SCAN+rVV10 relaxation in VASP, 6 runs (99 to 102 atoms): 318 to 949 s each on 16 vCPUs (AMD EPYC, Intel Xeon).", "r²SCAN response to a field in VASP, 4 runs (99 to 102 atoms): 940 to 2,037 s each on 16 vCPUs (AMD EPYC, Intel Xeon).", "r²SCAN+rVV10 force constants in VASP, 4 runs (99 to 102 atoms): 531 to 1,302 s each on 16 vCPUs (AMD EPYC, Intel Xeon).", "r²SCAN+rVV10 elastic constants in VASP, 6 runs (99 to 102 atoms): 702 to 1,205 s each on 16 vCPUs (AMD EPYC, Intel Xeon).", "HSE06 levels in VASP, 4 runs (99 to 102 atoms): 188 to 298 s each on 16 vCPUs (AMD EPYC, Intel Xeon).", "r²SCAN optical spectrum in VASP, 4 runs (99 to 102 atoms): 919 to 1,029 s each on 16 vCPUs (AMD EPYC)."]}